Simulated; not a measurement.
{"film": "amorphous In–Ga–Zn oxide (In:Ga:Zn = 1:3:2)", "defect": "none", "method": "Plane-wave PAW DFT in VASP 6.6.1, with the potentials In_d, Ga_d_GW, Zn, O and H, at 450 eV, in a periodic amorphous cell of about 72 metal atoms, made self-consistent at the one k-point (¼, ¼, ¼). Each run begins with a rough one in PBEsol, which in a charged cell gives a BRMIX warning, as it starts from neutral atoms. Every run is a single point at a structure that r²SCAN relaxed in our DFT code, in a cell that a learned potential had quenched. r²SCAN and LAK are meta-GGAs, and HSE06 is a screened hybrid. A shift is a core electron's binding energy, as XPS sees it, less its element's mean in the perfect cell. An initial-state shift has no hole, and is that of the depth of r²SCAN's 1s level, for the metals too. A shift with the hole comes from the cost in total energy of taking an electron from one atom's O 1s, In 3d, Ga 2p or Zn 2p shell and out of the cell, while the valence electrons relax, without spin, and the atoms and the other core electrons are held. That cost less the 1s level's depth is set against its mean over eight O, or two atoms of that metal, drawn at random from the perfect cell, and the difference is added to the initial-state shift. So a cell's drawn atoms of one element have the same mean shift in every method, and the methods' agreement on the metals is partly by construction. The crystals were relaxed in r²SCAN in VASP, and then run likewise. In, Ga and Zn count as bonded to O within 2.65, 2.35 and 2.5 Å, and to H within 2.45, 2.2 and 2.25, and H to O within 1.3.", "film's_making": "The film is modelled by 8 cubic, periodic and stoichiometric cells of 168 atoms, with no surface and no hydrogen of their own. A learned potential cooled each from a melt, at 10 K/ps from 1,900 to 700 K, at no pressure. r²SCAN relaxed the cells to zero pressure, though a cube keeps a shear stress of about 1 GPa, and aged them: it put a vacancy (neutral, and +2) or a proton at each O, or a hydride beside each metal atom, relaxed, undid that and relaxed again, and kept any form that was over 0.04 eV lower with no O–O or metal–metal bond. A wider search can still find lower ones. A sputtered or ALD film isn't made so, and its structure may differ.", "known_errors": "An initial-state shift can have the wrong sign beside a defect: in our first 450 or so defects, r²SCAN's hole added 0.4 to 1.0 eV at a hydroxyl, and took 0.3 to 1.0 eV from a metal with trapped electrons, 0.2 ± 0.1 from a hydride's metal and 0.1 ± 0.2 from an O beside a vacancy. Beside a charged defect that was alone, with no free carriers, the shifts would be roughly 0.2 eV higher for each positive charge and lower for each negative one, which can be 100% of them, and that isn't added. The few drawn atoms leave the zero of the shifts with a hole unsure by about 0.04 eV, or 8% of a shift of 0.5 eV. In five defects' cells, a cutoff of 600 eV or four k-points moved r²SCAN's shifts by at most 0.01 eV, or 2% of their mean size. Between gases, such shifts were within about 5% of those of PySCF with all electrons, though each metal had only two or three gases. No larger cell was tried, and no second code has repeated a film.", "lab_check": "Against hydroxyls' measured O 1s shifts in eight crystalline hydroxides and oxyhydroxides, r²SCAN's were 14% (0.16 eV) off on average, mostly too small, which passes our bar of 25%. LAK's and HSE06's were 12% off. In amorphous InGaZnO₄, ZnGa₂O₄ and ZnAl₂O₄, seven separations of O 1s from a metal's line, less the same in that metal's own oxide, were 92% (0.23 eV) off in r²SCAN, which misses that bar, though the sources themselves scatter by 0.1 to 0.3 eV. The shifts of metal–metal bonds in GaSe and InSe had the right sign and were 33% too small, but are too few for a test. No shift at a vacancy or a hydride was checked.", "series": "XPS shifts: perfect cells of amorphous In–Ga–Zn oxide (In:Ga:Zn = 1:3:2)", "cell": {"name": "cell 6", "atoms": "In12 Ga36 Zn24 O96", "side_Å": 12.77, "film's_density_g/cm³": 5.48}, "atoms": [{"line": "In 3d of atom 4", "neighbours": "O at 2.08, 2.09, 2.10, 2.13 and 2.22 Å; nearest metal Zn at 3.11 Å", "initial-state_shift_in_r²SCAN_eV": 0.01, "shift_with_the_hole_eV": {"r²SCAN": 0.01, "LAK": 0.01, "HSE06": 0.0}}, {"line": "In 3d of atom 9", "neighbours": "O at 2.06, 2.11, 2.12, 2.15 and 2.29 Å; nearest metal Ga at 3.03 Å", "initial-state_shift_in_r²SCAN_eV": 0.51, "shift_with_the_hole_eV": {"r²SCAN": 0.51, "LAK": 0.51, "HSE06": 0.52}}, {"line": "Ga 2p of atom 38", "neighbours": "O at 1.81, 1.86, 1.87 and 1.90 Å; nearest metal Ga at 3.09 Å", "initial-state_shift_in_r²SCAN_eV": -0.08, "shift_with_the_hole_eV": {"r²SCAN": -0.05, "LAK": -0.06, "HSE06": -0.04}}, {"line": "Ga 2p of atom 40", "neighbours": "O at 1.81, 1.89, 1.89, 1.92 and 2.35 Å; nearest metal Zn at 2.76 Å", "initial-state_shift_in_r²SCAN_eV": -0.3, "shift_with_the_hole_eV": {"r²SCAN": -0.32, "LAK": -0.31, "HSE06": -0.33}}, {"line": "Zn 2p of atom 54", "neighbours": "O at 1.91, 1.95, 1.97 and 2.12 Å; nearest metal Zn at 2.82 Å", "initial-state_shift_in_r²SCAN_eV": 0.19, "shift_with_the_hole_eV": {"r²SCAN": 0.2, "LAK": 0.2, "HSE06": 0.21}}, {"line": "Zn 2p of atom 61", "neighbours": "O at 1.90, 1.93, 1.98 and 2.10 Å; nearest metal Ga at 2.81 Å", "initial-state_shift_in_r²SCAN_eV": 0.04, "shift_with_the_hole_eV": {"r²SCAN": 0.03, "LAK": 0.03, "HSE06": 0.03}}, {"line": "O 1s of atom 81", "neighbours_(and_how_many_O_each_metal_has)": "Ga at 1.85 Å (4 O), Zn at 1.90 Å (4 O), Zn at 1.91 Å (4 O)", "initial-state_shift_in_r²SCAN_eV": 0.29, "shift_with_the_hole_eV": {"r²SCAN": 0.26, "LAK": 0.25, "HSE06": 0.26}}, {"line": "O 1s of atom 91", "neighbours_(and_how_many_O_each_metal_has)": "Zn at 1.98 Å (5 O), In at 2.05 Å (5 O), In at 2.14 Å (6 O), In at 2.21 Å (6 O)", "initial-state_shift_in_r²SCAN_eV": -0.02, "shift_with_the_hole_eV": {"r²SCAN": -0.19, "LAK": -0.22, "HSE06": -0.19}}, {"line": "O 1s of atom 122", "neighbours_(and_how_many_O_each_metal_has)": "Ga at 1.84 Å (4 O), Zn at 1.98 Å (4 O), Ga at 2.01 Å (5 O), Zn at 2.16 Å (5 O)", "initial-state_shift_in_r²SCAN_eV": 0.5, "shift_with_the_hole_eV": {"r²SCAN": 0.42, "LAK": 0.41, "HSE06": 0.42}}, {"line": "O 1s of atom 124", "neighbours_(and_how_many_O_each_metal_has)": "Ga at 1.82 Å (4 O), Ga at 1.89 Å (5 O), Zn at 1.97 Å (5 O)", "initial-state_shift_in_r²SCAN_eV": -0.05, "shift_with_the_hole_eV": {"r²SCAN": 0.0, "LAK": 0.01, "HSE06": -0.01}}, {"line": "O 1s of atom 126", "neighbours_(and_how_many_O_each_metal_has)": "Ga at 1.79 Å (4 O), Ga at 1.86 Å (4 O), Ga at 2.02 Å (5 O)", "initial-state_shift_in_r²SCAN_eV": 0.17, "shift_with_the_hole_eV": {"r²SCAN": 0.34, "LAK": 0.36, "HSE06": 0.34}}, {"line": "O 1s of atom 146", "neighbours_(and_how_many_O_each_metal_has)": "Ga at 1.84 Å (4 O), Zn at 1.93 Å (4 O), In at 2.15 Å (5 O)", "initial-state_shift_in_r²SCAN_eV": -0.32, "shift_with_the_hole_eV": {"r²SCAN": -0.44, "LAK": -0.44, "HSE06": -0.46}}, {"line": "O 1s of atom 151", "neighbours_(and_how_many_O_each_metal_has)": "Ga at 1.82 Å (4 O), Ga at 1.88 Å (4 O), In at 2.11 Å (5 O)", "initial-state_shift_in_r²SCAN_eV": 0.07, "shift_with_the_hole_eV": {"r²SCAN": 0.16, "LAK": 0.18, "HSE06": 0.19}}, {"line": "O 1s of atom 158", "neighbours_(and_how_many_O_each_metal_has)": "Ga at 1.83 Å (4 O), Ga at 1.88 Å (4 O), Zn at 2.03 Å (4 O)", "initial-state_shift_in_r²SCAN_eV": 0.07, "shift_with_the_hole_eV": {"r²SCAN": 0.15, "LAK": 0.17, "HSE06": 0.14}}], "initial-state_shifts_of_all_its_atoms_in_r²SCAN_eV": {"In": {"atoms": 12, "standard_deviation": 0.24, "least": -0.35, "most": 0.51, "mean_by_neighbours,_where_three_or_more_have_them": {"the 6 with 5 O": 0.13, "the 6 with 6 O": -0.13}}, "Ga": {"atoms": 36, "standard_deviation": 0.18, "least": -0.49, "most": 0.41, "mean_by_neighbours,_where_three_or_more_have_them": {"the 26 with 4 O": 0.06, "the 10 with 5 O": -0.15}}, "Zn": {"atoms": 24, "standard_deviation": 0.21, "least": -0.39, "most": 0.51, "mean_by_neighbours,_where_three_or_more_have_them": {"the 15 with 4 O": 0.01, "the 9 with 5 O": -0.02}}, "O": {"atoms": 96, "standard_deviation": 0.35, "least": -1.08, "most": 0.85, "mean_by_neighbours,_where_three_or_more_have_them": {"the 21 with Ga2Zn": 0.04, "the 7 with Ga2Zn2": 0.45, "the 8 with Ga3": 0.04, "the 4 with GaZn2": -0.27, "the 4 with GaZn3": -0.12, "the 3 with In2Ga2": 0.25, "the 11 with InGa2": -0.01, "the 3 with InGa2Zn": 0.16, "the 10 with InGaZn": -0.2, "the 12 with InGaZn2": 0.1}}}, "mean_binding_energy_of_O_1s_less_a_metal_line's,_less_the_same_in_its_crystalline_oxide_eV": {"In 3d, against In₂O₃": {"r²SCAN": 0.36, "LAK": 0.36, "HSE06": 0.31}, "Ga 2p, against β-Ga₂O₃": {"r²SCAN": -0.14, "LAK": -0.11, "HSE06": -0.12}, "Zn 2p, against ZnO": {"r²SCAN": -0.22, "LAK": -0.19, "HSE06": -0.2}}, "mean_seconds_for_one_hole_on_16_vCPUs,_with_the_last_two_starting_from_r²SCAN's_orbitals": {"the start in PBEsol": 268, "r²SCAN": 482, "LAK": 434, "HSE06": 2957}, "run_times": ["r²SCAN ground state, with core levels and field gradients, in VASP (168 atoms): 1,169 s on 16 vCPUs (AMD EPYC).", "single points with a core hole in r²SCAN, then LAK, then HSE06, in VASP, 14 runs (168 atoms): 2,746 to 5,676 s each on 16 vCPUs (AMD EPYC, Intel Xeon).", "LAK ground state, with core levels and field gradients, in VASP (168 atoms): 613 s on 16 vCPUs (Intel Xeon).", "HSE06 ground state, with core levels and field gradients, in VASP (168 atoms): 2,582 s on 16 vCPUs (AMD EPYC)."]}